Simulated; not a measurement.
{"formula": "Ba2WO3F4", "space_group": "Cc", "property": "point defect", "of": {"defect": "La on Ba's site", "site": ["Ba", "4a", 0, 0.1181, 0]}, "method": {"name": "r²SCAN supercell at one k-point, searched from several starting structures in PBEsol, relaxed in VASP, given its energies by single points in our DFT code, corrected for its size, and set against HSE06's band edges", "program": "VASP 6.6.1 for the supercells' structures, with our DFT code for their energies, our DFT code for the band edges and the permittivity, and pydefect 0.10.1 for the correction", "known_error": "Twenty donors' levels were 0.15 eV from measured ones on average, but the seven deeper than 0.1 eV were 0.4 off and the worst 1.4; formation energies were 0.5 eV off for Schottky and Frenkel pairs, nearly all in halides, and a like calculation of neutral oxygen vacancies was 0.8 eV off. All those tests but the oxygen vacancies' had VASP's energies for the supercells, and not our DFT code's. The cells weren't relaxed again in our DFT code, which would usually change the energies only slightly. A capture's relaxation and emission peak are more sensitive to that."}, "notes": ["Charges from +1 to −1 were calculated, in a supercell of 80 atoms whose images lie 11.5 Å apart. There, at one mean-value k-point, away from Γ, VASP relaxed eleven defect structures with PBEsol, and then, with r²SCAN, the best at each charge that the defect held. A relaxation stops, often at its first step in the second functional, once it is predicted to gain under 4 meV more in the first or 8 meV in the second, and that gain is counted. One that runs out of steps may have up to 50 meV left. The size correction (after Kumagai and Oba) uses a static permittivity of 10.4 to 19.5 by axis. Of two sites it is on the one that is lowest at a charge of +1, by 0.11 eV in PBEsol. Its other charges were started only there, and on another site its levels may differ.", "Only the nearest neighbours are listed, so longer bonds may be left out. In such a compound of W, HSE06's gap may be too wide as well as too narrow, and the levels' depths err with it. The edges' error also passes into the formation energies of charged states, and of those with a shallow or localised carrier.", "The remaining notes are on the crystal's structure and ground state.", "In a wide-gap oxide of Ti, V, Nb, Ta, Mo or W, the gap in r²SCAN is typically 0 to 15% below the measured edge of absorption, by our tests.", "With spin–orbit coupling a gap in r²SCAN is usually too narrow, so it needn't be nearer the real one than the gap without."], "caution": "Some of these results are doubtful; see the notes after them.", "structure": {"cell": {"a": 11.481, "b": 9.438, "c": 7.186, "beta": 126.06}, "sites": [["Ba", "4a", 0, 0.1181, 0], ["Ba", "4a", 0.2076, 0.3246, 0.6716], ["W", "4a", 0.3827, 0.031, 0.5483], ["O", "4a", 0.0583, 0.4077, 0.1783], ["O", "4a", 0.2833, 0.1835, 0.3929], ["O", "4a", 0.3674, 0.0607, 0.7919], ["F", "4a", 0.0022, 0.1507, 0.3785], ["F", "4a", 0.1886, 0.0834, 0.893], ["F", "4a", 0.32, 0.4628, 0.0567], ["F", "4a", 0.4619, 0.1664, 0.1905]], "relaxed_in": "r²SCAN", "starting_structure": "a calculated one from the Materials Project"}, "values": {"host_band_gap_eV": 5.29, "stable_charges": [1, 0], "further_charges_may_be_stable": true, "transition_levels": [{"charges": "+1/0", "above_valence_band_eV": 4.3, "below_conduction_band_eV": 1.0, "kind": "electron localised at the defect"}], "formation_energy_with_fermi_level_at_valence_band_top_eV": {"+1": -3.73, "0": 0.56}, "formation_energy_with_fermi_level_in_mid_gap_eV": -1.09, "growth_for_these_energies": {"favours_the_defect": "most", "chemical_potentials_from_elements_at_0_K_eV": {"La": -6.27, "Ba": -4.63}, "in_equilibrium_with": ["elemental W", "solid Ba₄La₃F₁₇ (structure by analogy)", "solid BaW₃O₉ from Alexandria", "solid BaWO₄ from the Materials Project"]}, "unpaired_electrons": {"+1": 0, "0": 1}, "capture_of_a_carrier": {"charge_before": 0, "captures": "hole", "zero_phonon_line_eV": 4.3, "relaxation_energy_eV": 1.06, "mean_phonon_energy_meV": 80, "huang_rhys_factor": 13.1, "classical_barrier_to_nonradiative_capture_eV": 2.48, "emission_peak_if_radiative_eV": 3.24, "emission_width_at_300_K_eV": 0.72}}, "ground_state": {"method": "r²SCAN", "program": "our DFT code", "energy_above_hull_meV_per_atom": 0, "magnetic_order": "none"}, "notes_on_the_results": {"notes": ["Aligned by the mean electrostatic potential, HSE06's valence-band top lies 0.73 eV below r²SCAN's, and its conduction-band bottom 0.43 eV above r²SCAN's, whose gap is 4.13 eV with the supercell's settings. These values leave out spin–orbit coupling, which narrows the ground state's gap by 0.11 eV. Unless it is said below, a deep level stays put while those edges move, so its depth changes by that edge's shift.", "The formation energies and levels are from single points in our DFT code with r²SCAN, at the same k-point, on the structures that VASP relaxed: the perfect cell's and the defect's at a charge of +1, and also as the trapped electron distorts it. The elements' energies are our DFT code's too, as the chemical potentials are. The structures, the spins, the orbitals that decide which states count and the relaxation that follows a capture are VASP's. So are r²SCAN's own gap and band edges above, and the energy by which the perfect crystal traps a carrier, which therefore compares only roughly with the energies here.", "At the level (+1/0) the electron is localised on a single W (one with 2 F and 4 O neighbours). Its energy is taken from the orbital that it fills, in the distorted cell with that orbital empty, since r²SCAN would spread it out, and moves with the conduction-band bottom from r²SCAN to HSE06. It isn't known whether the defect can turn negative, since no starting structure put a second electron into the first one's distortion.", "At a charge of +1, it has 7 F at 2.40 to 2.91 Å and 3 O at 2.69 to 2.84 Å, where Ba had 7 F at 2.69 to 3.01 Å and 3 O at 2.83 to 2.92 Å. At a charge of 0 the defect has the localised electron. 63% of its orbital is on one W, with 11% on one O and 8% on another W nearby. The first W's 4 bonds to O, of 1.75 to 1.94 Å, lengthen by between 0.00 and 0.09 Å, and its 2 bonds to F, of 2.06 to 2.11 Å, lengthen by 0.01 Å. Farther out, one La at 3.59 Å moves most, by 0.17 Å.", "At a charge of 0 the defect can capture a hole from the valence-band top, which frees 4.30 eV. The atoms then move, by 3.2 amu^½ Å in mass-weighted distance, and give 1.06 eV to phonons, so the emission peaks at 3.24 eV. Of that relaxation, 0.44 eV is the correction for the cell's size, mostly for the ions' polarisation beyond it. The motion and its forces are only those within the cell. By the forces that set off that motion, the phonons' mean energy is 80 meV, and so the Huang–Rhys factor is 13. That makes the band 0.69 eV wide at half its height in the cold, and 0.72 eV at 300 K. The two states' parabolas cross 2.5 eV up, which is the classical barrier to capture without light. Any error in HSE06's gap passes into these energies. Stiff modes rule the phonons' mean energy, so the Huang–Rhys factor is a lower bound. The hole is taken from its band's edge, though by this method it first traps itself in this crystal, by 1.47 eV, which would lower the zero-phonon line by as much. In our tests in GaN, this method's emission peaks were 0.15 to 0.9 eV too low.", "Where La has a partly filled d or f shell, its levels are less sure, since r²SCAN misplaces such a shell. At a charge of −1 the extra electrons spread widely from each of the search's usual starting structures that settled in PBEsol, whose conduction band lies too low. So four distorted starting structures were relaxed again at a k-point where that band lies 0.21 eV higher. None gave a settled structure with those electrons localised in the gap. A DX centre isn't ruled out.", "By this method an electron also traps itself in the perfect crystal, by 0.74 eV, so no more than the rest of its depth binds it to the defect.", "F₂ and O₂ are taken as no richer than at 1000 K and 1 bar, and all else is at 0 K. With the Fermi level less than 3.73 eV above the valence-band top its energy is below zero, so it would form until it had pushed the Fermi level back."]}, "run_times": {"this_property": ["Our DFT code, r²SCAN single point (20 atoms, 32 k-points): 19 s on 4 vCPUs (Intel Xeon).", "Our DFT code, HSE06 single point with band energies (20 atoms, 18 k-points, bands at 2 k-points): 53 s on 16 vCPUs (AMD EPYC).", "Our DFT code, r²SCAN single point with band energies (20 atoms, 60 k-points, bands at 4 k-points): 28 s on 4 vCPUs (Intel Xeon).", "Our DFT code, r²SCAN DFPT Γ-point phonons, permittivity and Born charges with their ground state (20 atoms, 32 k-points, further k-points of its own for the field's response): 57 s on 16 vCPUs (AMD EPYC).", "pydefect, finite-size charge corrections, 18 runs: 1 to 6 s each on 4 vCPUs, summing to 37 s.", "Our DFT code, r²SCAN single point, 3 runs (80 atoms, 1 k-point): from 43 s (charged cell) to 59 s on 4 vCPUs (Intel Xeon), summing to 2.5 min.", "Our DFT code, r²SCAN single point with band energies (20 atoms, 60 k-points, bands at 14 k-points): 43 s on 4 vCPUs (Intel Xeon).", "Its runs, timed or not, include those on the perfect crystal, and any on an element, but not those behind its hull of competing phases."]}}